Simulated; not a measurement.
{"material": "PdIn on InAs(001)", "family": "semiconductors under one contact", "design": {"semiconductor": "InAs", "face": "(001)", "contact": "PdIn"}, "name": "PdIn on InAs(001)", "semiconductor": "InAs", "semiconductor_face": "(001)", "contact": "PdIn", "contact_structure": "CsCl type", "contact_space_group": "Pm-3m", "spin": "none, so any magnetic order is left out", "terminating_element": null, "segregated_element": null, "method": "Periodic cells of alternating semiconductor and contact, each with two interfaces and its own orientation of the contact, which takes the strain. The learned potential PET-MAD chose each cell's endings and arrangement. Our DFT code then relaxed all but the semiconductor's middle in r²SCAN (PAW, 480 eV). A barrier joins r²SCAN's Fermi level to the bulk's HSE06 band edges through the electrostatic potential in that middle, with spin–orbit coupling in the valence edge. It and the interface energy are means of the cell's two interfaces. The interface energy is against the bulk semiconductor and the strained contact, whose strain energy is the learned potential's, at the chemical potentials given, which are in the middle of any range that is left free, and against the pure element for any added atoms. That with no reservoir has each cell at the potentials that favour it least, of those that the two crystals allow. A relaxation has settled once its forces are under 0.12 eV/Å and the next step promises under 0.03 eV, or once they are under 0.35 eV/Å and two steps have gained under 0.03 eV.", "check_against_measurements": {"summary": "The calculated electron barriers were compared with 84 published values, for cleanly laid metals and a few silicides on 16 semiconductors, and their difference between two semiconductors under one contact was 0.42 eV off (root mean square), or 0.38 eV without two partly finished cases. Diamond, SiC, GaN and ZnO were then set aside, as their barriers had been 0.6 to 1.2 eV off in separate checks of changing the contact, and on the other eleven it was 0.30 eV off, against 0.58 eV for predicting none, with barriers that were 0.16 eV too low on average, and nearly 0.4 eV on ZnS, ZnTe and CdTe. The difference between two contacts on one III–V crystal was worse than predicting none, and so was that between two nitrides or other such compounds on Si or Ge. On Ge, counting a later comparison, six of the seven contacts that were calculated under 0.35 eV measure 0.49 to 0.60. The ordered alloys, InAs, GaSb, AlSb, AlP, BP, BAs, BeTe, CdSe, the polar faces of CdS, compound contacts on any of these but Si and Ge, hole barriers, interface energies and the effect of changing the face are unchecked.", "properties": {"electron barrier": {"bar": "missed, with an error in a change of 0.42 eV, against a bar of 0.40 and 1.50 for predicting no change, once two partly finished cases are counted", "least_change_taken_as_resolved": "0.45 eV"}}, "failed": {"a barrier's change between two contacts on one III–V crystal": "an error in a change of 0.22 eV, against a bar of 0.40 and 0.17 for predicting no change", "a barrier's change between two nitrides or other such compounds on Si or Ge": "an error in a change of 0.36 eV, against a bar of 0.40 and 0.26 for predicting no change"}}, "notes": ["arsenic's chemical potential is against its layers as r²SCAN relaxed them, which lie much further apart than in grey arsenic", "every interface is clean and at 0 K; the search lets the outer 3 to 4 Å of each crystal mix, which for a reactive metal can take up most or all of the contact, as that may be only 11 Å thick", "the search is short and can miss the lowest arrangement, and the barriers have no image lowering or band bending", "the k-mesh is shifted to leave out the zone's centre, so states at a band's very edge aren't sampled; a negative barrier means that the Fermi level lies in the band, and its size is rough", "VASP supplied the band edges' small steps from the k-mesh to the true extrema, and the spin–orbit shift"], "caution": "Some of these results are doubtful; see the notes after them.", "electron_barrier_eV": -0.3, "hole_barrier_eV": 0.55, "hse06_band_gap_eV": 0.25, "interface_energy_J_per_m2": 0.77, "interface_energy_with_no_reservoir_J_per_m2": 0.95, "values_are": "means over the cells", "cells_without_a_result": 0, "barrier_standard_error_eV": 0.07, "barrier_standard_error_is": "from the 0.14 eV by which such a contact's cells usually scatter", "chemical_potentials_against_the_elements_eV": {"In": -0.39, "As": -0.39, "Pd": -0.75}, "cells": [{"contact_face": "(110)", "contact_strains_percent": [4.5, -1.5], "area_angstrom2": 93.3, "formula": "As35In76Pd35", "electron_barrier_eV": -0.33, "hole_barrier_eV": 0.58, "interface_energy_J_per_m2": 0.72, "k_mesh": [4, 4, 1], "largest_force_eV_per_angstrom": 0.05, "relaxation_settled": true, "thickest_mixed_layer_angstrom": 1.2, "contact_atoms": 71, "contact_atoms_over_3.6_angstrom_from_the_semiconductors": 47, "structure_from_the_learned_potential": {"lattice_angstrom": [[4.319, 8.638, 0.0], [-8.638, 4.319, 0.0], [4.999, 2.96, 37.536]], "species": ["In", "In", "Pd", "In", "In", "In", "Pd", "Pd", "Pd", "Pd", "In", "Pd", "Pd", "Pd", "In", "In", "Pd", "In", "In", "In", "Pd", "Pd", "In", "In", "Pd", "In", "In", "In", "In", "As", "As", "As", "As", "As", "In", "In", "In", "In", "In", "As", "As", "As", "As", "As", "In", "In", "In", "In", "In", "As", "As", "As", "As", "As", "In", "In", "In", "In", "In", "As", "As", "As", "As", "As", "In", "In", "In", "In", "In", "As", "As", "As", "As", "As", "In", "In", "In", "In", "In", "As", "As", "As", "As", "As", "In", "In", "In", "In", "In", "As", "As", "As", "As", "As", "In", "In", "In", "In", "In", "In", "Pd", "In", "In", "In", "In", "In", "Pd", "Pd", "Pd", "Pd", "Pd", "Pd", "Pd", "Pd", "Pd", "Pd", "In", "In", "In", "In", "In", "In", "Pd", "Pd", "Pd", "Pd", "Pd", "Pd", "In", "In", "In", "In", "In", "In", "Pd", "Pd", "Pd", "Pd", "Pd", "Pd", "In", "In", "In", "In", "In", "In"], "cartesian_positions_angstrom": [[-3.181, 6.573, -16.111], [-3.963, 12.347, -16.056], [0.16, 2.242, -16.204], [-1.04, 10.911, -15.992], [-6.005, 7.933, -16.009], [-0.202, 5.051, -15.951], [-2.658, 3.775, -16.114], [-3.625, 9.493, -16.143], [-0.487, 8.138, -15.972], [2.228, 6.506, -16.015], [1.949, 9.57, -15.752], [-5.711, 5.04, -15.76], [-1.701, 5.957, -13.877], [-2.788, 11.38, -13.84], [-2.239, 8.656, -13.811], [-7.285, 6.074, -13.763], [-1.332, 2.545, -13.716], [-3.907, 4.199, -13.721], [0.727, 7.417, -13.65], [-5.129, 9.698, -13.642], [0.064, 10.19, -13.513], [-4.529, 6.868, -13.552], [3.655, 8.434, -12.718], [0.126, 4.506, -12.408], [2.085, 6.408, -11.629], [-1.677, 10.826, -11.455], [-2.734, 6.49, -11.413], [-2.604, 2.097, -11.384], [-5.881, 6.545, -11.216], [2.144, 8.431, -10.062], [2.159, 4.502, -10.007], [-2.166, 8.655, -9.958], [-2.204, 4.31, -9.932], [-6.421, 4.305, -9.911], [4.27, 8.636, -8.456], [0.002, 8.554, -8.422], [0.022, 4.299, -8.415], [-4.313, 8.718, -8.39], [-4.312, 4.306, -8.289], [0.008, 10.728, -6.88], [-4.321, 6.525, -6.88], [-4.318, 10.847, -6.866], [-0.001, 2.14, -6.905], [-0.001, 6.435, -6.871], [2.16, 6.478, -5.344], [-2.16, 2.16, -5.344], [-2.16, 6.478, -5.344], [-2.16, 10.797, -5.344], [-6.478, 6.478, -5.344], [2.16, 8.638, -3.818], [-2.16, 4.319, -3.818], [-2.16, 8.638, -3.818], [-6.478, 4.319, -3.818], [2.16, 4.319, -3.818], [-4.319, 8.638, -2.29], [0.0, 0.0, -2.29], [0.0, 4.319, -2.29], [0.0, 8.638, -2.29], [-4.319, 4.319, -2.29], [-4.319, 10.797, -0.764], [0.0, 2.16, -0.764], [0.0, 6.478, -0.764], [-4.319, 2.16, -0.764], [-4.319, 6.478, -0.764], [-2.16, 6.478, 0.764], [-2.16, 10.797, 0.764], [-6.478, 6.478, 0.764], [2.16, 6.478, 0.764], [-2.16, 2.16, 0.764], [-2.16, 8.638, 2.29], [-6.478, 4.319, 2.29], [2.16, 4.319, 2.29], [2.16, 8.638, 2.29], [-2.16, 4.319, 2.29], [0.0, 4.319, 3.818], [0.0, 8.638, 3.818], [-4.319, 4.319, 3.818], [-4.319, 8.638, 3.818], [4.319, 8.638, 3.818], [0.0, 6.478, 5.344], [-4.319, 2.16, 5.344], [-4.319, 6.478, 5.344], [-4.319, 10.797, 5.344], [0.0, 2.16, 5.344], [-6.453, 6.506, 6.851], [2.156, 6.459, 6.858], [-2.188, 2.184, 6.854], [-2.162, 6.452, 6.868], [-2.155, 10.822, 6.853], [-2.176, 8.645, 8.39], [-6.41, 4.352, 8.408], [2.129, 8.636, 8.392], [-6.495, 8.637, 8.45], [-2.192, 4.299, 8.466], [0.013, 0.633, 9.719], [-0.028, 3.704, 9.936], [-0.027, 8.514, 9.93], [-4.316, 8.86, 9.957], [-4.319, 4.4, 10.077], [-1.095, 10.937, 12.18], [0.062, 1.946, 12.093], [-3.173, 6.645, 12.228], [-0.235, 5.429, 12.207], [-3.949, 12.123, 12.207], [1.784, 9.654, 12.32], [-6.164, 7.955, 12.378], [-5.64, 5.192, 12.389], [-2.927, 3.822, 12.431], [-3.591, 9.384, 12.432], [-0.686, 8.181, 12.432], [3.334, 8.816, 14.495], [-1.702, 5.903, 14.541], [-2.502, 11.591, 14.54], [1.124, 4.605, 14.605], [-4.624, 7.356, 14.672], [0.343, 10.31, 14.644], [-1.305, 3.077, 14.49], [-7.175, 5.878, 14.552], [-5.043, 10.253, 14.6], [0.838, 7.41, 14.569], [-4.287, 4.495, 14.692], [-2.108, 8.772, 14.692], [-3.564, 9.509, 16.924], [-5.764, 5.37, 16.923], [2.172, 6.676, 16.924], [0.028, 2.285, 16.847], [-0.613, 8.025, 16.937], [-2.739, 3.693, 16.885], [-1.064, 10.993, 16.912], [-3.176, 6.639, 16.924], [-3.894, 12.398, 16.872], [-6.118, 8.126, 16.927], [1.861, 9.519, 16.868], [-0.3, 5.183, 16.932], [-4.709, 7.393, 19.25], [-2.479, 11.65, 19.236], [1.174, 4.462, 19.359], [3.291, 8.735, 19.163], [-1.746, 5.912, 19.192], [0.459, 10.403, 19.154], [-2.027, 8.773, 19.198], [-4.304, 4.535, 19.132], [-4.996, 10.231, 19.162], [-7.185, 5.916, 19.254], [0.747, 7.374, 19.277], [-1.337, 3.043, 19.23]]}, "structure_relaxed_in_r2scan": {"lattice_angstrom": [[4.319, 8.638, 0.0], [-8.638, 4.319, 0.0], [4.983, 2.929, 37.495]], "species": ["In", "In", "Pd", "In", "In", "In", "Pd", "Pd", "Pd", "Pd", "In", "Pd", "Pd", "Pd", "In", "In", "Pd", "In", "In", "In", "Pd", "Pd", "In", "In", "Pd", "In", "In", "In", "In", "As", "As", "As", "As", "As", "In", "In", "In", "In", "In", "As", "As", "As", "As", "As", "In", "In", "In", "In", "In", "As", "As", "As", "As", "As", "In", "In", "In", "In", "In", "As", "As", "As", "As", "As", "In", "In", "In", "In", "In", "As", "As", "As", "As", "As", "In", "In", "In", "In", "In", "As", "As", "As", "As", "As", "In", "In", "In", "In", "In", "As", "As", "As", "As", "As", "In", "In", "In", "In", "In", "In", "Pd", "In", "In", "In", "In", "In", "Pd", "Pd", "Pd", "Pd", "Pd", "Pd", "Pd", "Pd", "Pd", "Pd", "In", "In", "In", "In", "In", "In", "Pd", "Pd", "Pd", "Pd", "Pd", "Pd", "In", "In", "In", "In", "In", "In", "Pd", "Pd", "Pd", "Pd", "Pd", "Pd", "In", "In", "In", "In", "In", "In"], "cartesian_positions_angstrom": [[-3.176, 6.592, -16.112], [-3.964, 12.383, -16.047], [0.147, 2.283, -16.229], [-1.023, 10.92, -15.969], [-5.993, 7.954, -15.993], [-0.181, 5.097, -15.966], [-2.614, 3.801, -16.094], [-3.625, 9.509, -16.148], [-0.45, 8.178, -15.956], [2.251, 6.547, -15.955], [1.962, 9.598, -15.748], [-5.675, 5.026, -15.821], [-1.657, 6.008, -13.887], [-2.872, 11.312, -13.845], [-2.226, 8.664, -13.827], [-7.257, 6.062, -13.811], [-1.264, 2.462, -13.691], [-3.866, 4.222, -13.729], [0.738, 7.474, -13.616], [-5.14, 9.65, -13.598], [0.071, 10.229, -13.504], [-4.525, 6.86, -13.579], [3.653, 8.423, -12.76], [0.134, 4.512, -12.463], [2.087, 6.414, -11.594], [-1.689, 10.817, -11.472], [-2.719, 6.483, -11.424], [-2.599, 2.096, -11.389], [-5.86, 6.526, -11.235], [2.136, 8.443, -10.038], [2.13, 4.471, -10.008], [-2.186, 8.654, -9.953], [-2.221, 4.311, -9.903], [-6.431, 4.296, -9.903], [4.266, 8.629, -8.463], [-0.01, 8.547, -8.437], [0.008, 4.296, -8.418], [-4.334, 8.72, -8.409], [-4.328, 4.303, -8.287], [0.004, 10.722, -6.87], [-4.328, 6.529, -6.871], [-4.32, 10.841, -6.858], [-0.003, 2.136, -6.894], [-0.004, 6.437, -6.862], [2.16, 6.478, -5.344], [-2.16, 2.16, -5.344], [-2.16, 6.478, -5.344], [-2.16, 10.797, -5.344], [-6.478, 6.478, -5.344], [2.16, 8.638, -3.818], [-2.16, 4.319, -3.818], [-2.16, 8.638, -3.818], [-6.478, 4.319, -3.818], [2.16, 4.319, -3.818], [-4.319, 8.638, -2.29], [0.0, 0.0, -2.29], [0.0, 4.319, -2.29], [0.0, 8.638, -2.29], [-4.319, 4.319, -2.29], [-4.319, 10.797, -0.764], [0.0, 2.16, -0.764], [0.0, 6.478, -0.764], [-4.319, 2.16, -0.764], [-4.319, 6.478, -0.764], [-2.16, 6.478, 0.764], [-2.16, 10.797, 0.764], [-6.478, 6.478, 0.764], [2.16, 6.478, 0.764], [-2.16, 2.16, 0.764], [-2.16, 8.638, 2.29], [-6.478, 4.319, 2.29], [2.16, 4.319, 2.29], [2.16, 8.638, 2.29], [-2.16, 4.319, 2.29], [0.0, 4.319, 3.818], [0.0, 8.638, 3.818], [-4.319, 4.319, 3.818], [-4.319, 8.638, 3.818], [4.319, 8.638, 3.818], [0.0, 6.478, 5.344], [-4.319, 2.16, 5.344], [-4.319, 6.478, 5.344], [-4.319, 10.797, 5.344], [0.0, 2.16, 5.344], [-6.449, 6.5, 6.868], [2.156, 6.444, 6.88], [-2.19, 2.18, 6.868], [-2.162, 6.437, 6.871], [-2.154, 10.814, 6.861], [-2.178, 8.63, 8.368], [-6.421, 4.341, 8.411], [2.149, 8.634, 8.386], [-6.507, 8.623, 8.459], [-2.187, 4.299, 8.462], [0.018, 0.647, 9.767], [-0.046, 3.727, 9.995], [-0.02, 8.528, 9.924], [-4.317, 8.874, 9.967], [-4.32, 4.457, 10.078], [-1.081, 10.952, 12.238], [0.036, 1.935, 12.126], [-3.148, 6.659, 12.291], [-0.198, 5.462, 12.252], [-3.963, 12.126, 12.252], [1.784, 9.642, 12.357], [-6.173, 7.986, 12.42], [-5.597, 5.24, 12.378], [-2.958, 3.816, 12.4], [-3.584, 9.394, 12.436], [-0.654, 8.223, 12.433], [3.328, 8.82, 14.54], [-1.738, 5.857, 14.596], [-2.497, 11.6, 14.565], [1.148, 4.659, 14.652], [-4.593, 7.366, 14.718], [0.336, 10.291, 14.694], [-1.279, 3.088, 14.44], [-7.162, 5.881, 14.551], [-5.029, 10.252, 14.602], [0.834, 7.414, 14.564], [-4.294, 4.494, 14.693], [-2.103, 8.766, 14.687], [-3.544, 9.471, 16.934], [-5.773, 5.364, 16.954], [2.158, 6.666, 16.907], [0.011, 2.295, 16.832], [-0.622, 8.031, 16.946], [-2.735, 3.67, 16.836], [-1.074, 10.991, 16.912], [-3.156, 6.619, 16.935], [-3.892, 12.389, 16.863], [-6.123, 8.121, 16.903], [1.862, 9.512, 16.851], [-0.312, 5.179, 16.946], [-4.714, 7.38, 19.181], [-2.484, 11.657, 19.201], [1.156, 4.42, 19.298], [3.256, 8.725, 19.102], [-1.724, 5.953, 19.211], [0.473, 10.406, 19.113], [-2.007, 8.791, 19.191], [-4.293, 4.53, 19.103], [-5.006, 10.228, 19.121], [-7.194, 5.895, 19.249], [0.756, 7.351, 19.262], [-1.339, 3.035, 19.226]]}}, {"contact_face": "(100)", "contact_strains_percent": [-1.5, -1.5], "area_angstrom2": 93.3, "formula": "As43In86Pd37", "electron_barrier_eV": -0.27, "hole_barrier_eV": 0.52, "interface_energy_J_per_m2": 0.86, "rough_electron_barriers_at_the_semiconductors_upper_and_lower_faces_from_the_field_in_its_middle_eV": [-0.22, -0.32], "k_mesh": [4, 4, 1], "largest_force_eV_per_angstrom": 0.035, "relaxation_settled": true, "thickest_mixed_layer_angstrom": 0.0, "contact_atoms": 82, "contact_atoms_over_3.6_angstrom_from_the_semiconductors": 63, "structure_from_the_learned_potential": {"lattice_angstrom": [[4.319, 8.638, 0.0], [-8.638, 4.319, 0.0], [-2.117, -0.668, 42.015]], "species": ["Pd", "Pd", "Pd", "Pd", "Pd", "Pd", "Pd", "Pd", "Pd", "In", "In", "In", "In", "In", "In", "In", "In", "In", "As", "As", "As", "In", "As", "In", "In", "In", "In", "In", "As", "As", "As", "As", "As", "In", "In", "In", "In", "In", "As", "As", "As", "As", "As", "In", "In", "In", "In", "In", "As", "As", "As", "As", "As", "In", "In", "In", "In", "In", "As", "As", "As", "As", "As", "In", "In", "In", "In", "In", "As", "As", "As", "As", "As", "In", "In", "In", "In", "In", "As", "As", "As", "As", "As", "In", "In", "In", "In", "In", "As", "As", "As", "As", "As", "In", "In", "In", "In", "In", "As", "As", "As", "As", "Pd", "In", "In", "In", "In", "In", "In", "In", "In", "In", "Pd", "Pd", "Pd", "Pd", "Pd", "Pd", "Pd", "Pd", "Pd", "In", "In", "In", "In", "In", "In", "In", "In", "In", "Pd", "Pd", "Pd", "Pd", "Pd", "Pd", "Pd", "Pd", "Pd", "In", "In", "In", "In", "In", "In", "In", "In", "In", "Pd", "Pd", "Pd", "Pd", "Pd", "Pd", "Pd", "Pd", "Pd", "In", "In", "In", "In", "In", "In", "In", "In", "In"], "cartesian_positions_angstrom": [[-0.618, 5.811, -16.992], [-4.878, 11.537, -16.951], [-7.846, 5.742, -16.892], [-5.011, 4.247, -16.896], [-3.456, 7.248, -16.87], [0.785, 8.651, -16.907], [-2.045, 2.874, -16.853], [-2.105, 10.106, -16.776], [2.138, 4.272, -16.564], [-2.793, 5.06, -15.334], [1.66, 6.601, -15.28], [-4.21, 2.113, -15.248], [-1.325, 0.745, -15.227], [-7.171, 3.598, -15.168], [-5.803, 6.42, -15.128], [-4.221, 9.23, -15.141], [-1.291, 7.905, -15.177], [-0.046, 3.896, -14.968], [-0.051, 6.371, -13.171], [-4.175, 10.905, -13.092], [-0.268, 2.036, -13.078], [-4.243, 5.42, -12.918], [-4.4, 2.744, -12.727], [2.14, 6.589, -11.601], [-6.633, 6.383, -11.6], [-2.151, 6.44, -11.379], [-2.218, 2.262, -11.343], [-2.222, 10.764, -11.341], [-6.483, 8.636, -10.142], [2.156, 8.653, -9.954], [-2.126, 8.595, -9.903], [-6.543, 4.33, -9.889], [-2.083, 4.344, -9.777], [-4.369, 8.61, -8.475], [-4.342, 4.343, -8.379], [0.123, 4.308, -8.381], [0.032, 8.627, -8.369], [4.281, 8.623, -8.355], [-0.002, 10.803, -6.879], [-4.331, 6.503, -6.881], [-4.332, 10.749, -6.898], [0.011, 2.153, -6.865], [0.022, 6.466, -6.869], [2.16, 6.478, -5.344], [-2.16, 2.16, -5.344], [-2.16, 6.478, -5.344], [-2.16, 10.797, -5.344], [-6.478, 6.478, -5.344], [2.16, 8.638, -3.818], [-2.16, 4.319, -3.818], [-2.16, 8.638, -3.818], [-6.478, 4.319, -3.818], [2.16, 4.319, -3.818], [-4.319, 8.638, -2.29], [0.0, 0.0, -2.29], [0.0, 4.319, -2.29], [0.0, 8.638, -2.29], [-4.319, 4.319, -2.29], [-4.319, 10.797, -0.764], [0.0, 2.16, -0.764], [0.0, 6.478, -0.764], [-4.319, 2.16, -0.764], [-4.319, 6.478, -0.764], [-2.16, 6.478, 0.764], [-2.16, 10.797, 0.764], [-6.478, 6.478, 0.764], [2.16, 6.478, 0.764], [-2.16, 2.16, 0.764], [-2.16, 8.638, 2.29], [-6.478, 4.319, 2.29], [2.16, 4.319, 2.29], [2.16, 8.638, 2.29], [-2.16, 4.319, 2.29], [0.0, 4.319, 3.818], [0.0, 8.638, 3.818], [-4.319, 4.319, 3.818], [-4.319, 8.638, 3.818], [4.319, 8.638, 3.818], [0.0, 6.478, 5.344], [-4.319, 2.16, 5.344], [-4.319, 6.478, 5.344], [-4.319, 10.797, 5.344], [0.0, 2.16, 5.344], [-6.473, 6.457, 6.822], [2.172, 6.506, 6.821], [-2.177, 2.225, 6.889], [-2.172, 6.491, 6.892], [-2.16, 10.71, 6.882], [-6.415, 8.642, 8.289], [-6.372, 4.29, 8.312], [2.195, 8.654, 8.352], [-2.283, 8.585, 8.531], [-2.31, 4.38, 8.525], [0.023, 4.453, 9.69], [-8.535, 4.334, 9.762], [0.009, 8.559, 9.819], [-4.511, 8.419, 10.146], [-4.493, 4.759, 10.139], [0.374, 2.239, 11.178], [-3.94, 10.806, 11.279], [0.718, 6.422, 11.328], [-4.06, 2.067, 11.506], [-5.592, 6.625, 11.862], [-1.834, 2.847, 13.057], [-2.035, 10.2, 13.125], [-6.399, 8.768, 13.337], [-4.959, 4.361, 13.279], [-3.457, 7.293, 13.321], [0.892, 8.646, 13.343], [-0.755, 5.826, 13.383], [3.628, 7.272, 13.524], [-7.691, 5.711, 13.611], [-1.31, 8.174, 14.826], [-2.799, 4.839, 14.789], [-1.378, 0.898, 14.978], [-7.003, 3.477, 15.045], [0.118, 3.694, 15.096], [-5.555, 6.646, 15.092], [1.493, 6.45, 15.129], [-4.166, 9.417, 15.137], [-4.22, 2.244, 15.064], [-3.39, 7.219, 16.683], [-0.687, 5.85, 16.692], [-6.344, 8.694, 16.766], [-4.876, 4.392, 16.696], [-2.069, 2.944, 16.723], [-7.778, 5.82, 16.736], [-1.995, 10.101, 16.776], [0.802, 8.71, 16.703], [-4.912, 11.582, 16.738], [-2.751, 5.096, 18.461], [0.084, 3.691, 18.374], [-5.564, 6.53, 18.368], [-4.184, 2.238, 18.486], [-1.326, 0.775, 18.344], [-7.035, 3.666, 18.357], [-1.316, 7.962, 18.472], [1.514, 6.562, 18.343], [-4.16, 9.379, 18.428], [-3.477, 7.238, 20.124], [-0.584, 5.811, 20.112], [-6.363, 8.698, 20.05], [-4.925, 4.4, 20.112], [-2.017, 2.925, 20.099], [-7.779, 5.821, 20.036], [-2.038, 10.155, 20.113], [0.872, 8.695, 20.102], [-4.922, 11.579, 20.052], [-2.742, 5.062, 21.808], [0.158, 3.618, 21.733], [-5.685, 6.564, 21.809], [-4.178, 2.248, 21.777], [-1.244, 0.796, 21.776], [-7.103, 3.708, 21.775], [-1.286, 7.985, 21.788], [1.575, 6.516, 21.789], [-4.223, 9.407, 21.732], [-3.476, 7.285, 23.424], [-0.564, 5.782, 23.44], [-6.38, 8.687, 23.487], [-4.944, 4.38, 23.453], [-1.996, 2.926, 23.491], [-7.788, 5.847, 23.529], [-2.042, 10.144, 23.422], [0.868, 8.716, 23.421], [-4.902, 11.56, 23.414]]}, "structure_relaxed_in_r2scan": {"lattice_angstrom": [[4.319, 8.638, 0.0], [-8.638, 4.319, 0.0], [-2.121, -0.661, 41.976]], "species": ["Pd", "Pd", "Pd", "Pd", "Pd", "Pd", "Pd", "Pd", "Pd", "In", "In", "In", "In", "In", "In", "In", "In", "In", "As", "As", "As", "In", "As", "In", "In", "In", "In", "In", "As", "As", "As", "As", "As", "In", "In", "In", "In", "In", "As", "As", "As", "As", "As", "In", "In", "In", "In", "In", "As", "As", "As", "As", "As", "In", "In", "In", "In", "In", "As", "As", "As", "As", "As", "In", "In", "In", "In", "In", "As", "As", "As", "As", "As", "In", "In", "In", "In", "In", "As", "As", "As", "As", "As", "In", "In", "In", "In", "In", "As", "As", "As", "As", "As", "In", "In", "In", "In", "In", "As", "As", "As", "As", "Pd", "In", "In", "In", "In", "In", "In", "In", "In", "In", "Pd", "Pd", "Pd", "Pd", "Pd", "Pd", "Pd", "Pd", "Pd", "In", "In", "In", "In", "In", "In", "In", "In", "In", "Pd", "Pd", "Pd", "Pd", "Pd", "Pd", "Pd", "Pd", "Pd", "In", "In", "In", "In", "In", "In", "In", "In", "In", "Pd", "Pd", "Pd", "Pd", "Pd", "Pd", "Pd", "Pd", "Pd", "In", "In", "In", "In", "In", "In", "In", "In", "In"], "cartesian_positions_angstrom": [[-0.626, 5.782, -16.991], [-4.878, 11.5, -16.964], [-7.832, 5.704, -16.956], [-5.022, 4.256, -16.954], [-3.475, 7.263, -16.888], [0.773, 8.672, -16.916], [-2.022, 2.914, -16.85], [-2.12, 10.116, -16.818], [2.136, 4.285, -16.595], [-2.837, 5.074, -15.363], [1.644, 6.627, -15.312], [-4.22, 2.133, -15.275], [-1.317, 0.751, -15.264], [-7.162, 3.612, -15.197], [-5.777, 6.421, -15.19], [-4.225, 9.236, -15.143], [-1.305, 7.927, -15.205], [-0.045, 3.955, -14.904], [-0.053, 6.377, -13.175], [-4.176, 10.934, -13.097], [-0.26, 2.027, -13.084], [-4.278, 5.426, -12.919], [-4.384, 2.739, -12.732], [2.147, 6.609, -11.602], [-6.632, 6.377, -11.589], [-2.169, 6.431, -11.407], [-2.206, 2.28, -11.345], [-2.211, 10.756, -11.357], [-6.479, 8.643, -10.127], [2.155, 8.671, -9.938], [-2.124, 8.59, -9.901], [-6.541, 4.321, -9.876], [-2.088, 4.358, -9.762], [-4.364, 8.611, -8.481], [-4.341, 4.34, -8.382], [0.127, 4.313, -8.388], [0.027, 8.627, -8.377], [4.28, 8.626, -8.358], [-0.003, 10.802, -6.872], [-4.331, 6.504, -6.873], [-4.332, 10.752, -6.89], [0.011, 2.158, -6.857], [0.018, 6.47, -6.86], [2.16, 6.478, -5.344], [-2.16, 2.16, -5.344], [-2.16, 6.478, -5.344], [-2.16, 10.797, -5.344], [-6.478, 6.478, -5.344], [2.16, 8.638, -3.818], [-2.16, 4.319, -3.818], [-2.16, 8.638, -3.818], [-6.478, 4.319, -3.818], [2.16, 4.319, -3.818], [-4.319, 8.638, -2.29], [0.0, 0.0, -2.29], [0.0, 4.319, -2.29], [0.0, 8.638, -2.29], [-4.319, 4.319, -2.29], [-4.319, 10.797, -0.764], [0.0, 2.16, -0.764], [0.0, 6.478, -0.764], [-4.319, 2.16, -0.764], [-4.319, 6.478, -0.764], [-2.16, 6.478, 0.764], [-2.16, 10.797, 0.764], [-6.478, 6.478, 0.764], [2.16, 6.478, 0.764], [-2.16, 2.16, 0.764], [-2.16, 8.638, 2.29], [-6.478, 4.319, 2.29], [2.16, 4.319, 2.29], [2.16, 8.638, 2.29], [-2.16, 4.319, 2.29], [0.0, 4.319, 3.818], [0.0, 8.638, 3.818], [-4.319, 4.319, 3.818], [-4.319, 8.638, 3.818], [4.319, 8.638, 3.818], [0.0, 6.478, 5.344], [-4.319, 2.16, 5.344], [-4.319, 6.478, 5.344], [-4.319, 10.797, 5.344], [0.0, 2.16, 5.344], [-6.471, 6.459, 6.836], [2.172, 6.499, 6.829], [-2.174, 2.233, 6.901], [-2.17, 6.484, 6.912], [-2.16, 10.697, 6.898], [-6.399, 8.645, 8.285], [-6.379, 4.284, 8.304], [2.183, 8.652, 8.34], [-2.302, 8.583, 8.536], [-2.325, 4.371, 8.532], [0.032, 4.44, 9.683], [-8.549, 4.333, 9.761], [0.002, 8.541, 9.834], [-4.533, 8.407, 10.199], [-4.525, 4.742, 10.183], [0.327, 2.235, 11.174], [-3.906, 10.809, 11.29], [0.766, 6.41, 11.302], [-4.034, 2.037, 11.521], [-5.601, 6.596, 11.9], [-1.82, 2.866, 13.088], [-2.008, 10.218, 13.166], [-6.395, 8.738, 13.399], [-4.941, 4.375, 13.352], [-3.475, 7.311, 13.349], [0.898, 8.652, 13.388], [-0.696, 5.838, 13.387], [3.646, 7.259, 13.535], [-7.694, 5.716, 13.61], [-1.346, 8.118, 14.854], [-2.741, 4.901, 14.817], [-1.354, 0.854, 15.004], [-7.022, 3.507, 15.083], [0.107, 3.678, 15.1], [-5.578, 6.636, 15.129], [1.53, 6.478, 15.175], [-4.198, 9.429, 15.168], [-4.232, 2.267, 15.129], [-3.412, 7.215, 16.703], [-0.68, 5.85, 16.692], [-6.359, 8.686, 16.786], [-4.876, 4.425, 16.716], [-2.054, 2.951, 16.705], [-7.765, 5.811, 16.74], [-2.011, 10.096, 16.757], [0.803, 8.708, 16.71], [-4.908, 11.602, 16.759], [-2.746, 5.068, 18.456], [0.079, 3.67, 18.372], [-5.593, 6.549, 18.424], [-4.198, 2.255, 18.428], [-1.329, 0.8, 18.321], [-7.017, 3.637, 18.37], [-1.325, 7.977, 18.432], [1.538, 6.55, 18.359], [-4.182, 9.408, 18.416], [-3.466, 7.247, 20.098], [-0.584, 5.815, 20.089], [-6.372, 8.709, 20.056], [-4.916, 4.394, 20.103], [-2.027, 2.909, 20.083], [-7.796, 5.814, 20.047], [-2.022, 10.147, 20.092], [0.862, 8.715, 20.076], [-4.925, 11.593, 20.049], [-2.737, 5.063, 21.78], [0.117, 3.636, 21.759], [-5.645, 6.572, 21.742], [-4.17, 2.258, 21.796], [-1.286, 0.798, 21.793], [-7.101, 3.654, 21.737], [-1.298, 7.976, 21.768], [1.564, 6.541, 21.747], [-4.214, 9.42, 21.746], [-3.477, 7.278, 23.405], [-0.573, 5.798, 23.426], [-6.389, 8.684, 23.444], [-4.956, 4.402, 23.425], [-1.998, 2.932, 23.489], [-7.775, 5.848, 23.478], [-2.031, 10.145, 23.404], [0.84, 8.71, 23.416], [-4.914, 11.556, 23.373]]}}, {"contact_face": "(110)", "contact_strains_percent": [-0.9, -6.5], "area_angstrom2": 56.0, "formula": "As24In51Pd24", "electron_barrier_eV": -0.34, "hole_barrier_eV": 0.59, "interface_energy_J_per_m2": 0.62, "k_mesh": [6, 4, 1], "largest_force_eV_per_angstrom": 0.074, "relaxation_settled": true, "thickest_mixed_layer_angstrom": 0.0, "contact_atoms": 48, "contact_atoms_over_3.6_angstrom_from_the_semiconductors": 32, "structure_from_the_learned_potential": {"lattice_angstrom": [[4.319, 4.319, 0.0], [-8.638, 4.319, 0.0], [3.697, 0.628, 41.44]], "species": ["In", "In", "In", "In", "Pd", "Pd", "Pd", "Pd", "Pd", "Pd", "Pd", "In", "In", "In", "In", "Pd", "In", "In", "In", "As", "As", "As", "In", "In", "In", "As", "As", "As", "In", "In", "In", "As", "As", "As", "In", "In", "In", "As", "As", "As", "In", "In", "In", "As", "As", "As", "In", "In", "In", "As", "As", "As", "In", "In", "In", "As", "As", "As", "In", "In", "In", "As", "As", "As", "In", "In", "In", "Pd", "In", "In", "In", "In", "Pd", "Pd", "Pd", "Pd", "Pd", "Pd", "Pd", "In", "In", "In", "In", "Pd", "Pd", "Pd", "Pd", "In", "In", "In", "In", "Pd", "Pd", "Pd", "Pd", "In", "In", "In", "In"], "cartesian_positions_angstrom": [[-2.131, 6.485, -16.429], [-4.306, 4.314, -16.4], [-1.093, 1.093, -16.086], [1.099, 3.262, -16.084], [0.553, 5.944, -16.534], [-4.836, 7.024, -16.328], [-1.601, 3.787, -16.481], [-7.03, 4.886, -16.216], [-3.181, 5.433, -14.03], [-5.431, 3.214, -14.011], [2.167, 4.343, -13.478], [-2.752, 2.741, -13.994], [-5.841, 5.912, -13.866], [-3.809, 8.117, -13.823], [-0.492, 4.844, -13.931], [0.029, 2.158, -13.541], [-2.151, 6.461, -11.649], [-1.542, 1.997, -11.336], [1.535, 2.308, -11.281], [-2.124, 4.307, -10.056], [-6.506, 4.295, -10.041], [2.164, 4.326, -9.756], [-4.317, 4.311, -8.51], [-0.085, 4.375, -8.335], [-8.549, 4.251, -8.328], [-4.309, 6.401, -6.879], [0.002, 2.155, -6.892], [-0.009, 6.54, -6.88], [-2.16, 2.16, -5.344], [-2.16, 6.478, -5.344], [2.16, 2.16, -5.344], [-2.16, 4.319, -3.818], [-6.478, 4.319, -3.818], [2.16, 4.319, -3.818], [-4.319, 8.638, -2.29], [0.0, 4.319, -2.29], [-4.319, 4.319, -2.29], [0.0, 2.16, -0.764], [-4.319, 2.16, -0.764], [-4.319, 6.478, -0.764], [-2.16, 6.478, 0.764], [-6.478, 6.478, 0.764], [-2.16, 2.16, 0.764], [-6.478, 4.319, 2.29], [2.16, 4.319, 2.29], [-2.16, 4.319, 2.29], [0.0, 4.319, 3.818], [-4.319, 4.319, 3.818], [0.0, 0.0, 3.818], [-4.319, 2.16, 5.344], [-4.319, 6.478, 5.344], [0.0, 2.16, 5.344], [-6.48, 6.489, 6.865], [-2.159, 2.155, 6.865], [-2.16, 6.484, 6.848], [-6.407, 4.313, 8.392], [-2.228, 4.333, 8.388], [2.164, 4.321, 8.421], [-4.246, 8.558, 9.85], [-0.068, 4.411, 9.844], [-4.317, 4.327, 10.017], [0.016, 2.168, 11.274], [-4.316, 6.516, 11.566], [-0.019, 6.454, 11.554], [2.011, 2.801, 12.834], [-2.011, 1.547, 12.791], [-2.171, 6.503, 13.166], [2.149, 4.359, 15.049], [-0.532, 4.844, 15.332], [-3.803, 8.161, 15.431], [-5.911, 5.895, 15.481], [-2.737, 2.816, 15.369], [0.013, 2.182, 14.979], [-3.22, 5.478, 15.549], [-5.43, 3.22, 15.53], [-4.858, 7.051, 17.947], [0.556, 5.942, 17.72], [-7.018, 4.884, 18.019], [-1.624, 3.818, 17.84], [1.08, 3.239, 17.582], [-1.068, 1.117, 17.576], [-4.331, 4.344, 17.917], [-2.161, 6.518, 17.95], [-0.027, 2.212, 20.01], [-3.246, 5.425, 20.344], [2.144, 4.363, 19.959], [-5.436, 3.31, 20.398], [-3.823, 8.148, 20.401], [-2.727, 2.722, 20.195], [-5.966, 6.008, 20.398], [-0.538, 4.912, 20.199], [-1.636, 3.83, 22.561], [-4.899, 7.089, 22.966], [0.483, 6.014, 22.62], [-7.05, 4.919, 22.922], [-1.116, 1.125, 22.525], [-4.353, 4.406, 22.754], [1.061, 3.296, 22.53], [-2.222, 6.539, 22.756]]}, "structure_relaxed_in_r2scan": {"lattice_angstrom": [[4.319, 4.319, 0.0], [-8.638, 4.319, 0.0], [3.699, 0.629, 41.435]], "species": ["In", "In", "In", "In", "Pd", "Pd", "Pd", "Pd", "Pd", "Pd", "Pd", "In", "In", "In", "In", "Pd", "In", "In", "In", "As", "As", "As", "In", "In", "In", "As", "As", "As", "In", "In", "In", "As", "As", "As", "In", "In", "In", "As", "As", "As", "In", "In", "In", "As", "As", "As", "In", "In", "In", "As", "As", "As", "In", "In", "In", "As", "As", "As", "In", "In", "In", "As", "As", "As", "In", "In", "In", "Pd", "In", "In", "In", "In", "Pd", "Pd", "Pd", "Pd", "Pd", "Pd", "Pd", "In", "In", "In", "In", "Pd", "Pd", "Pd", "Pd", "In", "In", "In", "In", "Pd", "Pd", "Pd", "Pd", "In", "In", "In", "In"], "cartesian_positions_angstrom": [[-2.142, 6.475, -16.396], [-4.302, 4.319, -16.349], [-1.086, 1.102, -16.061], [1.095, 3.252, -16.066], [0.55, 5.951, -16.516], [-4.833, 7.017, -16.403], [-1.616, 3.79, -16.478], [-7.016, 4.866, -16.315], [-3.179, 5.452, -13.997], [-5.441, 3.207, -13.976], [2.161, 4.344, -13.568], [-2.776, 2.74, -13.948], [-5.842, 5.926, -13.887], [-3.814, 8.128, -13.866], [-0.495, 4.846, -13.93], [0.017, 2.172, -13.568], [-2.169, 6.472, -11.627], [-1.537, 1.991, -11.344], [1.536, 2.308, -11.311], [-2.127, 4.306, -10.039], [-6.5, 4.312, -10.025], [2.161, 4.319, -9.755], [-4.312, 4.313, -8.504], [-0.076, 4.377, -8.346], [-8.559, 4.252, -8.341], [-4.31, 6.408, -6.863], [0.001, 2.157, -6.879], [-0.007, 6.538, -6.864], [-2.16, 2.16, -5.344], [-2.16, 6.478, -5.344], [2.16, 2.16, -5.344], [-2.16, 4.319, -3.818], [-6.478, 4.319, -3.818], [2.16, 4.319, -3.818], [-4.319, 8.638, -2.29], [0.0, 4.319, -2.29], [-4.319, 4.319, -2.29], [0.0, 2.16, -0.764], [-4.319, 2.16, -0.764], [-4.319, 6.478, -0.764], [-2.16, 6.478, 0.764], [-6.478, 6.478, 0.764], [-2.16, 2.16, 0.764], [-6.478, 4.319, 2.29], [2.16, 4.319, 2.29], [-2.16, 4.319, 2.29], [0.0, 4.319, 3.818], [-4.319, 4.319, 3.818], [0.0, 0.0, 3.818], [-4.319, 2.16, 5.344], [-4.319, 6.478, 5.344], [0.0, 2.16, 5.344], [-6.482, 6.498, 6.879], [-2.156, 2.151, 6.879], [-2.159, 6.484, 6.858], [-6.409, 4.317, 8.377], [-2.229, 4.334, 8.379], [2.16, 4.326, 8.422], [-4.241, 8.562, 9.872], [-0.076, 4.415, 9.872], [-4.321, 4.331, 10.023], [0.007, 2.169, 11.261], [-4.327, 6.512, 11.563], [0.002, 6.473, 11.558], [1.991, 2.846, 12.833], [-1.99, 1.484, 12.804], [-2.164, 6.482, 13.147], [2.156, 4.35, 15.14], [-0.522, 4.826, 15.37], [-3.794, 8.155, 15.427], [-5.894, 5.888, 15.434], [-2.725, 2.798, 15.38], [0.02, 2.167, 14.982], [-3.193, 5.462, 15.522], [-5.436, 3.211, 15.528], [-4.864, 7.042, 17.953], [0.558, 5.949, 17.797], [-7.004, 4.87, 17.998], [-1.626, 3.82, 17.905], [1.09, 3.234, 17.564], [-1.064, 1.116, 17.563], [-4.319, 4.345, 17.875], [-2.163, 6.509, 17.92], [0.0, 2.187, 19.951], [-3.236, 5.416, 20.308], [2.161, 4.351, 19.997], [-5.409, 3.287, 20.294], [-3.805, 8.147, 20.413], [-2.692, 2.718, 20.244], [-5.961, 5.99, 20.413], [-0.53, 4.884, 20.235], [-1.669, 3.872, 22.684], [-4.925, 7.116, 22.964], [0.482, 6.016, 22.612], [-7.074, 4.94, 22.982], [-1.117, 1.154, 22.528], [-4.38, 4.419, 22.701], [1.042, 3.297, 22.509], [-2.232, 6.574, 22.695]]}}, {"contact_face": "(100)", "contact_strains_percent": [4.5, 4.5], "area_angstrom2": 93.3, "formula": "As43In81Pd33", "electron_barrier_eV": -0.25, "hole_barrier_eV": 0.5, "interface_energy_J_per_m2": 0.86, "rough_electron_barriers_at_the_semiconductors_upper_and_lower_faces_from_the_field_in_its_middle_eV": [-0.18, -0.33], "k_mesh": [4, 4, 1], "largest_force_eV_per_angstrom": 0.058, "relaxation_settled": true, "thickest_mixed_layer_angstrom": 0.0, "contact_atoms": 73, "contact_atoms_over_3.6_angstrom_from_the_semiconductors": 55, "structure_from_the_learned_potential": {"lattice_angstrom": [[4.319, 8.638, 0.0], [-8.638, 4.319, 0.0], [-2.274, 5.442, 40.75]], "species": ["In", "In", "In", "In", "In", "In", "In", "In", "Pd", "Pd", "Pd", "Pd", "Pd", "Pd", "Pd", "Pd", "In", "In", "In", "In", "In", "In", "In", "In", "As", "As", "In", "As", "As", "In", "In", "In", "In", "In", "As", "As", "As", "As", "As", "In", "In", "In", "In", "In", "As", "As", "As", "As", "As", "In", "In", "In", "In", "In", "As", "As", "As", "As", "As", "In", "In", "In", "In", "In", "As", "As", "As", "As", "As", "In", "In", "In", "In", "In", "As", "As", "As", "As", "As", "In", "In", "In", "In", "In", "As", "As", "As", "As", "As", "In", "In", "In", "In", "In", "As", "As", "As", "As", "As", "In", "In", "In", "In", "In", "As", "As", "As", "As", "Pd", "In", "In", "In", "In", "In", "In", "In", "In", "Pd", "Pd", "Pd", "Pd", "Pd", "Pd", "Pd", "Pd", "In", "In", "In", "In", "In", "In", "In", "In", "Pd", "Pd", "Pd", "Pd", "Pd", "Pd", "Pd", "Pd", "In", "In", "In", "In", "In", "In", "In", "In", "Pd", "Pd", "Pd", "Pd", "Pd", "Pd", "Pd", "Pd"], "cartesian_positions_angstrom": [[-3.858, 1.995, -18.183], [-5.727, 8.339, -18.249], [1.642, 7.437, -18.196], [-2.659, 9.576, -18.248], [-0.486, 3.117, -18.17], [-1.394, 6.177, -18.161], [-4.83, 5.241, -18.166], [-8.2, 4.194, -18.154], [-4.852, 10.531, -16.791], [-3.506, 7.328, -16.761], [-7.038, 6.241, -16.666], [-2.673, 4.186, -16.548], [-1.675, 1.084, -16.615], [-1.85, 11.786, -16.587], [0.964, 5.115, -16.606], [-0.565, 8.497, -16.651], [-3.851, 2.093, -15.172], [1.813, 7.411, -15.18], [-2.702, 9.517, -15.153], [-4.892, 5.08, -15.099], [-0.454, 3.311, -15.094], [-5.662, 8.296, -15.119], [-1.586, 6.271, -15.036], [-8.232, 4.264, -14.892], [-4.015, 10.78, -13.153], [-4.659, 6.715, -13.069], [0.061, 7.508, -12.935], [-0.084, 1.876, -12.966], [0.001, 10.172, -12.688], [-2.349, 6.531, -11.645], [2.362, 6.452, -11.591], [-6.637, 6.469, -11.389], [-2.134, 2.029, -11.338], [-2.166, 10.815, -11.305], [-2.191, 4.355, -10.079], [2.155, 4.357, -9.977], [-2.215, 8.579, -9.906], [2.258, 8.517, -9.852], [-6.468, 4.343, -9.854], [-0.039, 4.384, -8.481], [0.008, 8.585, -8.423], [-4.356, 8.616, -8.373], [-4.264, 4.313, -8.402], [-8.603, 4.324, -8.288], [0.011, 10.769, -6.907], [-4.319, 6.456, -6.867], [-4.314, 10.769, -6.846], [-0.002, 2.23, -6.894], [-0.008, 6.465, -6.869], [2.16, 6.478, -5.344], [-2.16, 2.16, -5.344], [-2.16, 6.478, -5.344], [-2.16, 10.797, -5.344], [-6.478, 6.478, -5.344], [2.16, 8.638, -3.818], [-2.16, 4.319, -3.818], [-2.16, 8.638, -3.818], [-6.478, 4.319, -3.818], [2.16, 4.319, -3.818], [-4.319, 8.638, -2.29], [0.0, 0.0, -2.29], [0.0, 4.319, -2.29], [0.0, 8.638, -2.29], [-4.319, 4.319, -2.29], [-4.319, 10.797, -0.764], [0.0, 2.16, -0.764], [0.0, 6.478, -0.764], [-4.319, 2.16, -0.764], [-4.319, 6.478, -0.764], [-2.16, 6.478, 0.764], [-2.16, 10.797, 0.764], [-6.478, 6.478, 0.764], [2.16, 6.478, 0.764], [-2.16, 2.16, 0.764], [-2.16, 8.638, 2.29], [-6.478, 4.319, 2.29], [2.16, 4.319, 2.29], [2.16, 8.638, 2.29], [-2.16, 4.319, 2.29], [0.0, 4.319, 3.818], [0.0, 8.638, 3.818], [-4.319, 4.319, 3.818], [-4.319, 8.638, 3.818], [4.319, 8.638, 3.818], [0.0, 6.478, 5.344], [-4.319, 2.16, 5.344], [-4.319, 6.478, 5.344], [-4.319, 10.797, 5.344], [0.0, 2.16, 5.344], [-6.46, 6.527, 6.8], [2.153, 6.572, 6.877], [-2.183, 2.164, 6.901], [-2.17, 6.41, 6.885], [-2.152, 10.78, 6.851], [-6.347, 4.375, 8.275], [-6.479, 8.675, 8.32], [-2.104, 8.591, 8.362], [-2.308, 4.274, 8.519], [2.062, 8.685, 8.528], [-8.537, 4.402, 9.685], [-0.018, 4.243, 9.785], [-4.318, 8.604, 9.802], [-0.129, 8.826, 10.149], [-4.482, 3.955, 10.158], [-3.578, 10.867, 11.018], [0.535, 2.167, 11.268], [-0.033, 6.353, 11.343], [-4.023, 6.768, 11.764], [-1.195, 10.662, 11.798], [-6.24, 7.284, 13.209], [-2.628, 8.659, 13.246], [-4.99, 4.235, 13.284], [-1.609, 5.472, 13.321], [0.656, 9.606, 13.304], [1.645, 6.226, 13.344], [-0.845, 2.032, 13.422], [-3.964, 11.686, 13.427], [-3.746, 6.382, 14.917], [-2.724, 3.485, 14.816], [-5.042, 9.394, 14.899], [2.577, 8.373, 14.866], [-7.195, 5.132, 14.893], [-1.612, 10.702, 14.91], [0.513, 4.073, 14.952], [-0.56, 7.629, 14.988], [-2.795, 8.568, 16.405], [-6.043, 7.269, 16.412], [-4.924, 4.256, 16.405], [-1.595, 5.414, 16.447], [1.486, 6.312, 16.444], [0.596, 9.717, 16.407], [-0.649, 1.991, 16.435], [-3.849, 11.582, 16.436], [2.736, 8.394, 17.934], [-5.076, 9.456, 17.98], [-1.529, 10.678, 17.955], [-0.627, 7.609, 18.011], [0.449, 4.136, 17.996], [-7.185, 5.13, 17.979], [-3.826, 6.441, 17.993], [-2.728, 3.26, 17.926], [-0.632, 2.018, 19.489], [-3.77, 11.576, 19.493], [-4.928, 4.244, 19.476], [0.629, 9.598, 19.474], [1.505, 6.36, 19.497], [-6.106, 7.355, 19.506], [-2.793, 8.579, 19.5], [-1.702, 5.357, 19.493], [2.835, 8.388, 20.972], [-5.028, 9.517, 21.065], [-1.471, 10.631, 21.027], [-0.666, 7.456, 21.005], [0.388, 4.292, 21.049], [-7.149, 5.16, 21.011], [-3.906, 6.454, 21.028], [-2.782, 3.193, 20.947]]}, "structure_relaxed_in_r2scan": {"lattice_angstrom": [[4.319, 8.638, 0.0], [-8.638, 4.319, 0.0], [-2.251, 5.432, 40.814]], "species": ["In", "In", "In", "In", "In", "In", "In", "In", "Pd", "Pd", "Pd", "Pd", "Pd", "Pd", "Pd", "Pd", "In", "In", "In", "In", "In", "In", "In", "In", "As", "As", "In", "As", "As", "In", "In", "In", "In", "In", "As", "As", "As", "As", "As", "In", "In", "In", "In", "In", "As", "As", "As", "As", "As", "In", "In", "In", "In", "In", "As", "As", "As", "As", "As", "In", "In", "In", "In", "In", "As", "As", "As", "As", "As", "In", "In", "In", "In", "In", "As", "As", "As", "As", "As", "In", "In", "In", "In", "In", "As", "As", "As", "As", "As", "In", "In", "In", "In", "In", "As", "As", "As", "As", "As", "In", "In", "In", "In", "In", "As", "As", "As", "As", "Pd", "In", "In", "In", "In", "In", "In", "In", "In", "Pd", "Pd", "Pd", "Pd", "Pd", "Pd", "Pd", "Pd", "In", "In", "In", "In", "In", "In", "In", "In", "Pd", "Pd", "Pd", "Pd", "Pd", "Pd", "Pd", "Pd", "In", "In", "In", "In", "In", "In", "In", "In", "Pd", "Pd", "Pd", "Pd", "Pd", "Pd", "Pd", "Pd"], "cartesian_positions_angstrom": [[-3.807, 2.03, -18.194], [-5.762, 8.31, -18.274], [1.594, 7.426, -18.223], [-2.694, 9.623, -18.275], [-0.499, 3.098, -18.162], [-1.404, 6.216, -18.2], [-4.821, 5.257, -18.16], [-8.208, 4.157, -18.131], [-4.9, 10.483, -16.818], [-3.537, 7.372, -16.81], [-7.03, 6.205, -16.666], [-2.63, 4.214, -16.542], [-1.662, 1.079, -16.61], [-1.854, 11.784, -16.567], [0.907, 5.104, -16.631], [-0.6, 8.594, -16.751], [-3.854, 2.107, -15.187], [1.74, 7.443, -15.252], [-2.712, 9.508, -15.171], [-4.85, 5.089, -15.115], [-0.462, 3.321, -15.086], [-5.706, 8.308, -15.137], [-1.511, 6.332, -15.131], [-8.257, 4.258, -14.87], [-4.048, 10.773, -13.161], [-4.615, 6.754, -13.093], [0.075, 7.466, -12.921], [-0.071, 1.876, -12.956], [0.025, 10.148, -12.693], [-2.314, 6.554, -11.621], [2.337, 6.438, -11.557], [-6.595, 6.472, -11.414], [-2.128, 2.013, -11.327], [-2.156, 10.819, -11.351], [-2.181, 4.352, -10.066], [2.159, 4.34, -9.944], [-2.209, 8.605, -9.89], [2.265, 8.508, -9.818], [-6.456, 4.343, -9.864], [-0.037, 4.373, -8.472], [0.01, 8.593, -8.418], [-4.348, 8.62, -8.368], [-4.262, 4.315, -8.41], [-8.58, 4.322, -8.294], [0.009, 10.779, -6.896], [-4.318, 6.457, -6.86], [-4.314, 10.773, -6.836], [0.001, 2.224, -6.881], [-0.008, 6.465, -6.862], [2.16, 6.478, -5.344], [-2.16, 2.16, -5.344], [-2.16, 6.478, -5.344], [-2.16, 10.797, -5.344], [-6.478, 6.478, -5.344], [2.16, 8.638, -3.818], [-2.16, 4.319, -3.818], [-2.16, 8.638, -3.818], [-6.478, 4.319, -3.818], [2.16, 4.319, -3.818], [-4.319, 8.638, -2.29], [0.0, 0.0, -2.29], [0.0, 4.319, -2.29], [0.0, 8.638, -2.29], [-4.319, 4.319, -2.29], [-4.319, 10.797, -0.764], [0.0, 2.16, -0.764], [0.0, 6.478, -0.764], [-4.319, 2.16, -0.764], [-4.319, 6.478, -0.764], [-2.16, 6.478, 0.764], [-2.16, 10.797, 0.764], [-6.478, 6.478, 0.764], [2.16, 6.478, 0.764], [-2.16, 2.16, 0.764], [-2.16, 8.638, 2.29], [-6.478, 4.319, 2.29], [2.16, 4.319, 2.29], [2.16, 8.638, 2.29], [-2.16, 4.319, 2.29], [0.0, 4.319, 3.818], [0.0, 8.638, 3.818], [-4.319, 4.319, 3.818], [-4.319, 8.638, 3.818], [4.319, 8.638, 3.818], [0.0, 6.478, 5.344], [-4.319, 2.16, 5.344], [-4.319, 6.478, 5.344], [-4.319, 10.797, 5.344], [0.0, 2.16, 5.344], [-6.458, 6.543, 6.809], [2.153, 6.584, 6.882], [-2.183, 2.17, 6.912], [-2.172, 6.415, 6.903], [-2.149, 10.787, 6.862], [-6.338, 4.385, 8.256], [-6.487, 8.694, 8.312], [-2.11, 8.606, 8.361], [-2.333, 4.281, 8.518], [2.039, 8.692, 8.523], [-8.54, 4.426, 9.656], [-0.031, 4.239, 9.785], [-4.331, 8.675, 9.812], [-0.155, 8.833, 10.192], [-4.514, 3.996, 10.207], [-3.606, 10.928, 11.016], [0.588, 2.177, 11.246], [-0.049, 6.329, 11.361], [-3.997, 6.804, 11.687], [-1.215, 10.678, 11.825], [-6.186, 7.243, 13.184], [-2.631, 8.632, 13.235], [-4.948, 4.204, 13.336], [-1.623, 5.459, 13.34], [0.648, 9.591, 13.276], [1.66, 6.233, 13.35], [-0.816, 2.0, 13.4], [-4.014, 11.695, 13.438], [-3.748, 6.274, 14.99], [-2.661, 3.43, 14.845], [-5.028, 9.362, 14.879], [2.53, 8.428, 14.855], [-7.168, 5.131, 14.911], [-1.731, 10.664, 14.881], [0.587, 4.06, 14.93], [-0.587, 7.592, 15.003], [-2.823, 8.519, 16.398], [-5.997, 7.254, 16.409], [-4.936, 4.201, 16.413], [-1.545, 5.382, 16.448], [1.5, 6.321, 16.423], [0.557, 9.723, 16.377], [-0.636, 2.006, 16.413], [-3.875, 11.602, 16.425], [2.703, 8.416, 17.916], [-5.076, 9.504, 17.995], [-1.583, 10.623, 17.911], [-0.634, 7.582, 18.038], [0.528, 4.135, 18.026], [-7.166, 5.193, 17.978], [-3.8, 6.352, 18.036], [-2.744, 3.258, 17.917], [-0.64, 2.033, 19.492], [-3.759, 11.617, 19.494], [-4.957, 4.203, 19.502], [0.608, 9.596, 19.474], [1.516, 6.375, 19.527], [-6.034, 7.365, 19.537], [-2.807, 8.55, 19.524], [-1.67, 5.304, 19.524], [2.827, 8.422, 20.971], [-4.991, 9.562, 21.101], [-1.5, 10.562, 21.058], [-0.682, 7.404, 21.066], [0.46, 4.287, 21.104], [-7.16, 5.227, 21.01], [-3.853, 6.379, 21.088], [-2.828, 3.177, 20.99]]}}], "notes_on_the_results": {"notes": ["at electron barriers under 0.11 eV the Fermi level is inside r²SCAN's own conduction band, whose electrons may hold the barrier up", "the search could add or remove atoms at the chemical potentials given, as if from a reservoir, and the interface energy includes what that gained; had the two crystals been their only source, with pure elements left over, the same cells would give 0.95 J/m², or less if those elements reacted in turn"]}, "run_times": ["structure search with the learned potential PET-MAD, 5 runs (70 to 166 atoms): 374 to 885 s each on 16 vCPUs (AMD EPYC, Intel Xeon).", "r²SCAN relaxation in our DFT code, 3 runs (99 to 157 atoms): 204 to 423 s each on 16 vCPUs (AMD EPYC, Intel Xeon).", "r²SCAN single point in our DFT code (146 atoms): 958 s on 60 vCPUs (AMD EPYC).", "r²SCAN relaxation in our DFT code (166 atoms): 381 s on 60 vCPUs (AMD EPYC).", "r²SCAN single point in our DFT code, 2 runs (157 to 166 atoms): 266 to 560 s each on 60 vCPUs (AMD EPYC).", "r²SCAN single point in our DFT code (99 atoms): 279 s on 16 vCPUs (Intel Xeon)."]}